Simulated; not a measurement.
{"formula": "PdSe2Cl6", "space_group": "C2/c", "property": "relaxed structure and formation energy", "method": {"name": "r²SCAN+rVV10", "program": "dft", "known_error": "On crystals of molecules or chains in our tests, it missed measured formation enthalpies by 0.07 eV per atom and volumes by 3% on average. Its competing phases and elements may have used any of our builds. Put on one zero, their energies agreed within 0.13 meV per atom in nine of ten, but about one magnetic run in fifty ended in another state."}, "notes": ["The hull is built from a list of measured and predicted phases of these elements, in the same method. Most of those were relaxed by a learned potential and then loosely by DFT, which in a few left the potential's cell as it was.", "In our tests the cohesive energies of 22 transition metals missed by 0.4 eV per atom on average, and a compound carries its elements' errors in proportion.", "The cohesive energy is relative to free atoms, and not to free molecules.", "A label such as Cl1 counts that element's sites, in the structure's order.", "Another structure of this formula may hold other molecules, as an isomer does, and then isn't a form of the same compound."], "caution": "Some of these results are doubtful; see the notes after them.", "structure": {"cell": {"a": 16.461, "b": 8.273, "c": 7.043, "beta": 99.9}, "sites": [["Pd", "4e", 0, 0.1726, 0.25], ["Se", "8f", 0.1063, 0.1763, 0.0535], ["Cl", "8f", 0.0812, 0.1717, 0.5533], ["Cl", "8f", 0.1075, 0.4397, 0.0195], ["Cl", "8f", 0.2234, 0.1458, 0.2434]], "relaxed_in": "r²SCAN+rVV10", "before_relaxation": {"source": "a measured one from the Crystallography Open Database", "space_group": "C2/c", "cell": {"a": 16.521, "b": 8.451, "c": 7.048, "beta": 100.12}, "sites": [["Pd", "4e", 0, 0.1725, 0.25], ["Se", "8f", 0.1062, 0.1796, 0.0571], ["Cl", "8f", 0.08, 0.1741, 0.5525], ["Cl", "8f", 0.1076, 0.4341, 0.027], ["Cl", "8f", 0.2218, 0.1501, 0.2427]]}}, "values": {"formation_energy_eV_per_atom": -0.535, "energy_above_hull_meV_per_atom": 11, "cohesive_energy_eV_per_atom": 2.5, "band_gap_eV": 1.74, "gap_is_direct": false, "least_direct_gap_eV": 1.8, "density_g_per_cm3": 3.35, "volume_Å3_per_atom": 26.25, "magnetic_order": "none", "dimensions_of_bonding": 0, "is_polar": false, "nearest_neighbours_Å": {"Se–Cl": 2.16, "Pd–Cl": 2.32}, "neighbours": {"Pd": "2 Cl at 2.32 Å and 2 Se at 2.41 Å [PdCl₂Se₂ square, angles 80 to 100°]", "Se": "2 Cl at 2.16 and 2.19 Å and 1 Pd at 2.41 Å", "Cl1": "1 Pd at 2.32 Å", "Cl2": "1 Se at 2.19 Å", "Cl3": "1 Se at 2.16 Å"}, "lowest_mixture_of_other_formulas": [{"formula": "SeCl4", "space_group": "C2/c", "share_of_atoms": 0.556, "formation_energy_eV_per_atom": -0.523, "structure_is_from": "the Materials Project"}, {"formula": "PdSe2Cl2", "space_group": "C2/m", "share_of_atoms": 0.278, "formation_energy_eV_per_atom": -0.494, "structure_is_from": "Alexandria"}, {"formula": "PdCl2", "space_group": "P2_1/c", "share_of_atoms": 0.167, "formation_energy_eV_per_atom": -0.712, "structure_is_from": "the Materials Project"}], "energy_above_that_mixture_meV_per_atom": 11}, "measured": ["Measured at an unlisted temperature: a = 16.521 Å, b = 8.451 Å, c = 7.048 Å and β = 100.12° (Zhurnal Neorganicheskoi Khimii 36, 1197, 1991; COD 1537602). The relaxed volume is 2.5% smaller. In the measured cell, the relaxed fractional coordinates put every atom within 0.08 Å of its measured place.", "Measured: volume 26.91 Å³/atom (diffraction)."], "notes_on_the_results": {"notes": ["DFT reaches this structure both by itself and after a learned potential has taken the relaxation's first steps. No distortion of lower symmetry was looked for, except any that an order of spins or orbitals brings, so the crystal may be unstable against one.", "The strongest bonds, judged by their lengths, form separate PdSe₂Cl₆ groups, and the shortest contact between those is Se–Cl at 2.91 Å.", "The formation energy is relative to fcc Pd (ferromagnetic in r²SCAN+rVV10, unlike the real metal; the moments lower that metal by about 10 meV per Pd atom), trigonal Se and Cl₂ molecules.", "Another structure of this formula, one built by analogy with a form of PdS₂Cl₆, in space group P-1, lies 1 meV per atom above the crystal, which counts as a tie, and has nearly the same volume.", "No moments survive from a start with parallel spins.", "The band gap is indirect, from a point near k = (0.65, 0.33, 0.33) to a point near k = (0.66, 0.07, −0.49). At their nearest, the two edges' k-points lie 0.26 Å⁻¹ apart. The least direct gap lies at a point near k = (0.54, 0.4, −0.52). Here k is in the reciprocal axes of the conventional cell.", "In our tests on crystals of molecules, so narrow a gap in r²SCAN+rVV10 was typically 25 to 40% narrower than HSE06's."]}, "run_times": {"relaxation_and_ground_state": ["r²SCAN+rVV10 single point, 2 runs (18 atoms, 24 k-points, spin-polarised): 9 to 10 s each on 16 vCPUs (AMD EPYC).", "r²SCAN+rVV10 relaxation, 4 runs (18 atoms): from 9 s (15 k-points, 5 steps) to 17 s (24 k-points, 10 steps) on 16 vCPUs (AMD EPYC), summing to 52 s.", "r²SCAN+rVV10 single point with band energies, 3 runs (18 atoms, 24 k-points): from 13 s (bands at 60 k-points) to 15 s (bands at 55 k-points) on 16 vCPUs (AMD EPYC), summing to 43 s.", "Together these used 30 vCPU-minutes."]}}